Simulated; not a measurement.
{"formula": "Sr3TiNb2O9", "space_group": "P-3m1", "property": "relaxed structure and formation energy", "method": {"name": "r²SCAN+U (U = 1.4 eV on Ti)", "program": "dft", "known_error": "On oxides and halides with a U in our tests, it missed measured formation enthalpies by 0.03 eV per atom and volumes by 1% on average. Its competing phases and elements may have used one too. Put on one zero, their energies agreed within 0.13 meV per atom in nine of ten, but about one magnetic run in fifty ended in another state."}, "notes": ["A learned potential took the relaxation's first steps, and DFT finished it. No distortion of lower symmetry was looked for, except any that an order of spins or orbitals brings, so the crystal may be unstable against one.", "The hull is built from a list of measured and predicted phases of these elements, in the same method. Most of those were relaxed by a learned potential and then loosely by DFT, which in a few left the potential's cell as it was.", "The energies of the metals with a U, and of O₂, F₂ and Cl₂, each have a shift that is fitted to measured formation enthalpies.", "The states at the Fermi level are averaged over about 0.1 eV.", "A label such as Sr1 counts that element's sites, in the structure's order.", "The formation energy is relative to fcc Sr (ferromagnetic in r²SCAN, unlike the real metal; the moments lower that metal by about 8 meV per Sr atom), Ti's fitted energy, bcc Nb and O₂'s fitted energy.", "Our list of phases has no other structure of this formula, so none was compared.", "r²SCAN+U can choose the wrong magnetic order, or give one to a crystal that really has none."], "caution": "Some of these results are doubtful; see the notes after them.", "values": {"formation_energy_eV_per_atom": -3.283, "energy_above_hull_meV_per_atom": 2, "band_gap_eV": 0.0, "states_at_fermi_level_per_eV_per_atom": 0.24, "unenhanced_sommerfeld_coefficient_mJ_per_K2_per_mol_of_atoms": 0.56, "density_g_per_cm3": 5.55, "volume_Å3_per_atom": 12.78, "magnetic_order": "ferromagnetic", "kind_of_order_is_decided_in_this_method": false, "net_moment_μB_per_formula_unit": 0.2, "dimensions_of_bonding": 3, "is_polar": false, "nearest_neighbours_Å": {"Ti–O": 1.98, "Nb–O": 2.0, "Sr–O": 2.8}, "neighbours": {"Sr1": "12 O at 2.83 Å [SrO₁₂ cuboctahedron]", "Sr2": "12 O (3 at 2.80, 6 at 2.83 and 3 at 2.86 Å) [SrO₁₂ cuboctahedron]", "Ti": "6 O at 1.98 Å [TiO₆ octahedron]", "Nb": "6 O (3 at 2.00 and 3 at 2.02 Å) [NbO₆ octahedron]", "O1": "2 Nb at 2.02 Å (180° apart) and 4 Sr (2 at 2.83 and 2 at 2.86 Å)", "O2": "1 Ti at 1.98 Å, 1 Nb at 2.00 Å (Ti–O–Nb 179°) and 4 Sr (1 at 2.80 and 3 at 2.83 Å)"}, "shortest_distances_of_other_pairs_Å": {"Sr–Nb": 3.4, "Sr–Ti": 3.45, "Sr–Sr": 3.96, "Ti–Nb": 3.98}, "lowest_mixture_of_other_formulas": [{"formula": "Sr2TiNbO6", "space_group": "C2/m", "share_of_atoms": 0.667, "formation_energy_eV_per_atom": -3.336, "structure_is_from": "Alexandria"}, {"formula": "SrNbO3", "space_group": "Pnma", "share_of_atoms": 0.333, "formation_energy_eV_per_atom": -3.184, "structure_is_from": "the Materials Project"}], "energy_above_that_mixture_meV_per_atom": 2}, "structure": {"cell": {"a": 5.652, "c": 6.928}, "sites": [["Sr", "1a", 0, 0, 0], ["Sr", "2d", "1/3", "2/3", 0.3384], ["Ti", "1b", 0, 0, 0.5], ["Nb", "2d", "1/3", "2/3", 0.8286], ["O", "3e", 0.5, 0, 0], ["O", "6i", 0.1654, 0.8346, 0.6648]], "relaxed_in": "r²SCAN+U (U = 1.4 eV on Ti)", "before_relaxation": {"source": "a calculated one from the Alexandria database", "space_group": "P-3m1", "cell": {"a": 5.716, "c": 7.008}, "sites": [["Sr", "1a", 0, 0, 0], ["Sr", "2d", "1/3", "2/3", 0.3387], ["Ti", "1b", 0, 0, 0.5], ["Nb", "2d", "1/3", "2/3", 0.8278], ["O", "3e", 0.5, 0, 0], ["O", "6i", 0.1648, 0.8352, 0.6639]]}}, "notes_on_the_results": {"notes": ["Through its 12 O, Sr1 shares faces with 6 Sr, 2 Ti and 6 Nb, and corners with 12 Sr. Through its 12 O, Sr2 shares faces with 6 Sr, 3 Ti and 5 Nb, and corners with 12 Sr. Through its 6 O, Ti shares faces with 8 Sr, and corners with 6 Nb. Through its 6 O, Nb shares faces with 8 Sr, and corners with 3 Ti and 3 Nb (Nb–O–Nb 180°).", "The relaxed crystal is itself among the listed phases, one from Alexandria.", "The magnetic order is undecided, since the lowest states are too close to rank with confidence.", "Occupations of the d shells' natural orbitals, out of 1 for each spin, with U = 1.4 eV on Ti: Ti, majority 0.25 × 3, 0.24 × 2 and minority 0.25 × 2, 0.22 × 3.", "Its Fermi level lies about 0.9 eV above a gap of about 2.8 eV, with 2 electrons between them for every 15 atoms.", "The crystal comes out as a metal with its U, which suits insulators: a U favours moments, and an order of charges or orbitals that would open a gap can be missed."]}, "run_times": {"relaxation_and_ground_state": ["The learned potential PET-MAD, first guess at the structure, which DFT may not use (15 atoms): 14 s on 4 vCPUs (AMD EPYC).", "r²SCAN+U single point, 10 runs (15 atoms): from 8 s (144 k-points, light settings) to 29 s (486 k-points) on 4 vCPUs (AMD EPYC), summing to 2.9 min.", "r²SCAN+U single point, 17 runs (spin-polarised): from 9 s (15 atoms, 5×5×5 k-mesh, light settings) to 29 s (30 atoms, 243 k-points) on 16 vCPUs (AMD EPYC), summing to 5.0 min.", "r²SCAN+U search for the lowest filling of the orbitals (15 atoms, 18 k-points, spin-polarised, light settings): 80 s on 4 vCPUs (AMD EPYC).", "r²SCAN+U relaxation (15 atoms, 288 k-points, spin-polarised, 5 steps): 24 s on 16 vCPUs (AMD EPYC).", "r²SCAN+U single point with band energies (15 atoms, 486 k-points, bands at 131 k-points, spin-polarised): 30 s on 16 vCPUs (AMD EPYC).", "Together these used 1.9 vCPU-hours."]}}